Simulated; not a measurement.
{"series": "Al(N(CH3)2)2* + TiCpCl3* → Al(N(CH3)2)2Cl* + TiCpCl2* (Cp is cyclopentadienyl, C5H5), on the clean faces of conductors", "what_changes": "the face", "about": "These values are gathered from the members' own records, and the series may have further members that aren't given here. A pair of members is compared in the methods that have both. The methods disagree on it if two put it in opposite orders, each by more than any stated margin, and it's otherwise too close to tell if one is within that margin. Signs are counted likewise. A percentage is null where the mean size is within the margin. Agreement between methods doesn't show that they're right.", "quantities": [{"quantity": "the reaction's energy, in eV", "methods_and_checks": ["Plane-wave PAW DFT. rev-vdW-DF2 made the structures and vibrations, from starts that learned potentials proposed, and r²SCAN+rVV10, optB88-vdW and RPBE are single points on those structures. optB88-vdW is close kin to rev-vdW-DF2, so their agreement shows little, and RPBE has no dispersion, so it binds large fragments too weakly. A star marks what is adsorbed. Each fragment is alone in its cell on a clean face, where a film that grows is crowded and rough. Energies are electronic, with no zero-point energy unless they say so. Against 9 binding energies of H, O and small molecules on Ru, Rh and Ir, derived from measurements, the mean absolute error was 0.33 eV (29% of the mean size) in rev-vdW-DF2, 0.49 (43%) in r²SCAN+rVV10, 0.33 (29%) in optB88-vdW and 0.29 (25%) in RPBE. In rev-vdW-DF2, all of them were too strong. RPBE's error is mostly that of NH₃ and two alkanes, which it binds too weakly or not at all. In rev-vdW-DF2, 7 differences between them of over 0.2 eV (0.61 on average) were 25% off, and 100% had the right sign. So rev-vdW-DF2 missed our pass mark (0.2 eV and 25%, with differences under 50% off and 85% right in sign). Trends between faces are barely tested. No measured case had a halogen, a precursor or a large ligand, or was on Mo or a compound. In all 26 whole reactions that were checked against tabulated enthalpies (of metal halides, carbonyls and RuO₄), all four methods put the way from the gaseous precursor to the film too far uphill, by a mean 1.6 to 1.9 eV a molecule (47% to 57% of the mean size). Their spread doesn't show this error, and how it's shared among the steps is unknown."], "members": [{"member": "Al₃Ti(110)", "note": "TiCpCl3* is taken as it lands from the gas, with no full bond from its Ti to the slab. A form with one may be much lower, and may be the one in which it lands on another face. TiCpCl3* has a moment in r²SCAN+rVV10 that differs from rev-vdW-DF2's by over 2 μB, so that energy may include the slab's own magnetism. TiCpCl2* has a moment in r²SCAN+rVV10 that differs from rev-vdW-DF2's by over 2 μB, so that energy may include the slab's own magnetism.", "rev-vdW-DF2": -1.19, "r²SCAN+rVV10": -1.25, "optB88-vdW": -1.12, "RPBE": -0.59}, {"member": "γ-TiAl(110)", "note": "TiCpCl3* is taken as it lands from the gas, with no full bond from its Ti to the slab. A form with one may be much lower, and may be the one in which it lands on another face. TiCpCl3* has a moment, but r²SCAN+rVV10 would make the whole slab a magnet. So that method ran without spin, and its energy includes rev-vdW-DF2's change with spin, of -0.10 eV. TiCpCl3* has a moment in RPBE that differs from rev-vdW-DF2's by over 2 μB, so that energy may include the slab's own magnetism. TiCpCl2* has a moment, but r²SCAN+rVV10 would make the whole slab a magnet. So that method ran without spin, and its energy includes rev-vdW-DF2's change with spin, of -0.02 eV. TiCpCl2* has a moment in RPBE that differs from rev-vdW-DF2's by over 2 μB, so that energy may include the slab's own magnetism.", "rev-vdW-DF2": -1.18, "r²SCAN+rVV10": -1.31, "optB88-vdW": -1.11, "RPBE": -0.56}], "agreement": {"margin": 0.05, "all methods but RPBE": {"on_each_member's_sign": {"agree": 2, "disagree": 0}, "on_each_pair's_order": {"agree": 0, "disagree": 0, "too_close_to_tell": 1}}, "all methods": {"on_each_member's_sign": {"agree": 2, "disagree": 0}, "on_each_pair's_order": {"agree": 0, "disagree": 0, "too_close_to_tell": 1}}, "r²SCAN+rVV10 against rev-vdW-DF2": {"on_each_member's_sign": {"agree": 2, "disagree": 0}, "on_each_pair's_order": {"agree": 0, "disagree": 0, "too_close_to_tell": 1}, "mean_difference": -0.095, "mean_absolute_difference_as_percent_of_the_mean_size": 8.0, "mean_absolute_difference_in_changes_between_members_as_percent_of_their_mean_size": null}, "optB88-vdW against rev-vdW-DF2": {"on_each_member's_sign": {"agree": 2, "disagree": 0}, "on_each_pair's_order": {"agree": 0, "disagree": 0, "too_close_to_tell": 1}, "mean_difference": 0.07, "mean_absolute_difference_as_percent_of_the_mean_size": 5.9, "mean_absolute_difference_in_changes_between_members_as_percent_of_their_mean_size": null}, "RPBE against rev-vdW-DF2": {"on_each_member's_sign": {"agree": 2, "disagree": 0}, "on_each_pair's_order": {"agree": 0, "disagree": 0, "too_close_to_tell": 1}, "mean_difference": 0.61, "mean_absolute_difference_as_percent_of_the_mean_size": 51.5, "mean_absolute_difference_in_changes_between_members_as_percent_of_their_mean_size": null}}}, {"quantity": "the barrier, as the rise from the reactants to the highest of them, the top and the products, in eV", "methods_and_checks": ["Plane-wave PAW DFT. rev-vdW-DF2 made the structures and vibrations, from starts that learned potentials proposed, and r²SCAN+rVV10, optB88-vdW and RPBE are single points on those structures. optB88-vdW is close kin to rev-vdW-DF2, so their agreement shows little, and RPBE has no dispersion, so it binds large fragments too weakly. A star marks what is adsorbed. Each fragment is alone in its cell on a clean face, where a film that grows is crowded and rough. Energies are electronic, with no zero-point energy unless they say so. Against 15 barriers of small molecules on Ru, Rh, Ir and NiAl, derived from measurements (three are those of functionals that match molecular beams, one of them RPBE), the mean absolute error was 0.41 eV (46% of the mean size) in rev-vdW-DF2, 0.50 (55%) in r²SCAN+rVV10, 0.35 (39%) in optB88-vdW and 0.16 (18%) in RPBE. On average rev-vdW-DF2 put the 7 from the gas 0.56 eV (77%) too low, the 5 splittings on the surface 0.29 eV (31%) too low and the 3 recombinations 0.28 eV (22%) too high. In rev-vdW-DF2, 29 differences between them of over 0.2 eV (0.87 on average) were 58% off, and 86% had the right sign. So rev-vdW-DF2 missed our pass mark (0.2 eV and 25%, with differences under 50% off and 85% right in sign). RPBE met it. Trends between faces are barely tested. No measured case had a halogen, a precursor or a large ligand, or was on Mo or a silicide. In all 26 whole reactions that were checked against tabulated enthalpies (of metal halides, carbonyls and RuO₄), all four methods put the way from the gaseous precursor to the film too far uphill, by a mean 1.6 to 1.9 eV a molecule (47% to 57% of the mean size). Their spread doesn't show this error, and how it's shared among the steps is unknown."], "members": [{"member": "Al₃Ti(110)", "note": "TiCpCl3* is taken as it lands from the gas, with no full bond from its Ti to the slab. A form with one may be much lower, and may be the one in which it lands on another face. TiCpCl3* has a moment in r²SCAN+rVV10 that differs from rev-vdW-DF2's by over 2 μB, so that energy may include the slab's own magnetism. TiCpCl2* has a moment in r²SCAN+rVV10 that differs from rev-vdW-DF2's by over 2 μB, so that energy may include the slab's own magnetism.", "rev-vdW-DF2": 0.01, "r²SCAN+rVV10": 0.08, "optB88-vdW": 0.03, "RPBE": 0.74}, {"member": "γ-TiAl(110)", "note": "TiCpCl3* is taken as it lands from the gas, with no full bond from its Ti to the slab. A form with one may be much lower, and may be the one in which it lands on another face. TiCpCl3* has a moment, but r²SCAN+rVV10 would make the whole slab a magnet. So that method ran without spin, and its energy includes rev-vdW-DF2's change with spin, of -0.10 eV. TiCpCl3* has a moment in RPBE that differs from rev-vdW-DF2's by over 2 μB, so that energy may include the slab's own magnetism. TiCpCl2* has a moment, but r²SCAN+rVV10 would make the whole slab a magnet. So that method ran without spin, and its energy includes rev-vdW-DF2's change with spin, of -0.02 eV. TiCpCl2* has a moment in RPBE that differs from rev-vdW-DF2's by over 2 μB, so that energy may include the slab's own magnetism. The minimum just before the top, with the reactants side by side, lies 0.37 eV below them apart, so the barrier from there is that much higher.", "rev-vdW-DF2": 0.0, "r²SCAN+rVV10": 0.0, "optB88-vdW": 0.0, "RPBE": 0.54}], "agreement": {"margin": 0.05, "all methods but RPBE": {"on_each_member's_sign": {"agree": 0, "disagree": 0, "too_close_to_tell": 2}, "on_each_pair's_order": {"agree": 0, "disagree": 0, "too_close_to_tell": 1}}, "all methods": {"on_each_member's_sign": {"agree": 0, "disagree": 0, "too_close_to_tell": 2}, "on_each_pair's_order": {"agree": 0, "disagree": 0, "too_close_to_tell": 1}}, "r²SCAN+rVV10 against rev-vdW-DF2": {"on_each_member's_sign": {"agree": 0, "disagree": 0, "too_close_to_tell": 2}, "on_each_pair's_order": {"agree": 0, "disagree": 0, "too_close_to_tell": 1}, "mean_difference": 0.035, "mean_absolute_difference_as_percent_of_the_mean_size": null, "mean_absolute_difference_in_changes_between_members_as_percent_of_their_mean_size": null}, "optB88-vdW against rev-vdW-DF2": {"on_each_member's_sign": {"agree": 0, "disagree": 0, "too_close_to_tell": 2}, "on_each_pair's_order": {"agree": 0, "disagree": 0, "too_close_to_tell": 1}, "mean_difference": 0.01, "mean_absolute_difference_as_percent_of_the_mean_size": null, "mean_absolute_difference_in_changes_between_members_as_percent_of_their_mean_size": null}, "RPBE against rev-vdW-DF2": {"on_each_member's_sign": {"agree": 0, "disagree": 0, "too_close_to_tell": 2}, "on_each_pair's_order": {"agree": 0, "disagree": 0, "too_close_to_tell": 1}, "mean_difference": 0.635, "mean_absolute_difference_as_percent_of_the_mean_size": null, "mean_absolute_difference_in_changes_between_members_as_percent_of_their_mean_size": null}}}]}